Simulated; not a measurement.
{"formula": "YCrO4", "space_group": "I4_122", "property": "relaxed structure and formation energy", "method": {"name": "r²SCAN+U (U = 1 eV on Cr)", "program": "dft", "known_error": "On oxides and halides with a U in our tests, it missed measured formation enthalpies by 0.03 eV per atom and volumes by 1% on average. Its competing phases and elements may have used any of our builds. Put on one zero, their energies agreed within 0.13 meV per atom in nine of ten, but about one magnetic run in fifty ended in another state."}, "notes": ["A learned potential took the relaxation's first steps, and DFT finished it. No distortion of lower symmetry was looked for, except any that an order of spins or orbitals brings, so the crystal may be unstable against one.", "The hull is built from a list of measured and predicted phases of these elements, in the same method. Most of those were relaxed by a learned potential and then loosely by DFT, which in a few left the potential's cell as it was.", "The energies of the metals with a U, and of O₂, F₂ and Cl₂, each have a shift that is fitted to measured formation enthalpies.", "The formation energy is relative to hcp Y (ferromagnetic in r²SCAN, unlike the real metal; the moments lower that metal by about 40 meV per Y atom), Cr's fitted energy and O₂'s fitted energy.", "r²SCAN+U can choose the wrong magnetic order, or give one to a crystal that really has none.", "With a U, an order of the d orbitals can distort a crystal far more than it really does."], "caution": "Some of these results are doubtful; see the notes after them.", "values": {"formation_energy_eV_per_atom": -2.792, "energy_above_hull_meV_per_atom": 0, "band_gap_eV": 0.39, "gap_is_direct": false, "least_direct_gap_eV": 0.62, "density_g_per_cm3": 4.31, "volume_Å3_per_atom": 13.17, "magnetic_order": "ferromagnetic", "kind_of_order_is_decided_in_this_method": true, "net_moment_μB_per_formula_unit": 1.0, "dimensions_of_bonding": 3, "is_polar": false, "nearest_neighbours_Å": {"Cr–O": 1.69, "Y–O": 2.31}, "neighbours": {"Y": "8 O (4 at 2.31 and 4 at 2.42 Å)", "Cr": "4 O at 1.69 Å [CrO₄ tetrahedron, angles 100 to 116°]", "O": "1 Cr at 1.69 Å and 2 Y at 2.31 and 2.42 Å"}, "shortest_distances_of_other_pairs_Å": {"Y–Cr": 3.12, "Y–Y": 3.88, "Cr–Cr": 3.88}, "lowest_mixture_of_other_formulas": [{"formula": "Y2Cr3O12", "space_group": "Pba2", "share_of_atoms": 0.567, "formation_energy_eV_per_atom": -2.413, "structure_is_by_analogy": true}, {"formula": "YCrO3", "space_group": "Pnma", "share_of_atoms": 0.222, "formation_energy_eV_per_atom": -3.226, "structure_is_from": "the Materials Project"}, {"formula": "Y5Cr2O12", "space_group": "C2", "share_of_atoms": 0.211, "formation_energy_eV_per_atom": -3.315, "structure_is_by_analogy": true}], "energy_above_that_mixture_meV_per_atom": -8}, "measured": ["Measured at an unlisted temperature, in space group I4_1/amd: a = 7.112 Å and c = 6.251 Å (Comptes Rendus Hebdomadaires des Seances de l'Academie des Sciences 259, 411, 1964; COD 1008143). The relaxed volume is the same. The relaxed crystal is less symmetric than the measured one: its atoms are displaced by up to 0.05 Å.", "The measured magnetic order is ferromagnetic, down to 1.8 K, by magnetic susceptibility (Tezuka et al., Journal of Materials Chemistry, 2002).", "The measured Curie temperature is 9.2 K, by magnetic susceptibility (Tezuka et al., Journal of Materials Chemistry, 2002).", "The measured bulk modulus is 136 GPa, at room temperature, by high-pressure x-ray diffraction, on a powder (Errandonea et al., arXiv:1201.5249, 2012).", "The measured slope of the bulk modulus with pressure is 4.7 ± 0.9, at room temperature, by high-pressure x-ray diffraction, on a powder (Errandonea et al., arXiv:1201.5249, 2012).", "The measured pressure of the first change of structure is 4.2 GPa, to the scheelite type, at room temperature, by high-pressure x-ray diffraction, on a powder (Errandonea et al., arXiv:1201.5249, 2012).", "The measured highest Raman-active phonon that isn't an LO mode is 863 cm⁻¹, by Raman scattering, on a powder (Errandonea et al., arXiv:1201.5249, 2012).", "A real order can be non-collinear, or repeat over a longer distance than any of the few arrangements that are calculated.", "Measured on YCrO4 (I41/amd): volume 13.17 Å³/atom (diffraction)."], "structure": {"cell": {"a": 7.114, "c": 6.245}, "sites": [["Y", "4a", 0, 0, 0], ["Cr", "4b", 0, 0, 0.5], ["O", "16g", 0.0049, 0.6829, 0.9237]], "relaxed_in": "r²SCAN+U (U = 1 eV on Cr)", "before_relaxation": {"source": "a measured one from the Crystallography Open Database", "space_group": "I4_1/amd", "origin_choice": 2, "cell": {"a": 7.112, "c": 6.251}, "sites": [["Y", "4a", 0, 0.75, 0.125], ["Cr", "4b", 0, 0.25, 0.375], ["O", "16h", 0, 0.068, 0.207]]}}, "notes_on_the_results": {"notes": ["The crystal's structure is within 0.1 Å of space group I4_1/amd.", "The crystal's relaxation began in space group I4_1/amd with 12 atoms in the primitive cell, and didn't keep that symmetry.", "Through its 8 O, Y shares edges with 4 Y and 2 Cr, and corners with 4 Cr. Through its 4 O, Cr shares edges with 2 Y, and corners with 4 Y.", "Another structure of this formula, one from the Materials Project in space group C222, is level with the crystal, and has nearly the same volume.", "Occupations of the d shells' natural orbitals, out of 1 for each spin, with U = 1 eV on Cr: Cr, majority 0.95, 0.45, 0.43, 0.40, 0.38 and minority 0.38, 0.36 × 2, 0.32, 0.25.", "The electrons with a U may settle in several states, and this is the lowest that a search found in this cell. The orbitals with a U have less symmetry than the starting structure, and the atoms were free to follow.", "The band gap is indirect, from a point near k = (0.5, 0.5, 0.44) to a point near k = (0.22, 0.15, 0). Both edges of the gap belong to the majority spin. The least direct gap within one spin lies at a point near k = (0.31, 0.31, 0.18). Here k is in the reciprocal axes of the conventional cell.", "In our tests on oxides of tetravalent or pentavalent Cr, so narrow a gap in r²SCAN with a U was typically a quarter of HSE06's. So it may be several times too narrow, though the only one that we could set against measurement was too wide."]}, "run_times": {"relaxation_and_ground_state": ["r²SCAN+U single point, 16 runs: from 6 s (12 atoms, 32 k-points, spin-polarised, light settings) to 47 s (12 atoms, 256 k-points, spin-polarised) on 4 vCPUs, summing to 4.9 min.", "r²SCAN+U single point, 7 runs (spin-polarised, light settings): from 20 s (24 atoms, 64 k-points) to 39 s (48 atoms, 32 k-points) on 16 vCPUs (AMD EPYC), summing to 3.4 min.", "r²SCAN+U search for the lowest filling of the orbitals, 3 runs (12 atoms, 3×3×3 k-mesh, spin-polarised, light settings): 6 s to 2.7 min each on 4 vCPUs, summing to 3.6 min.", "r²SCAN+U relaxation, 4 runs (12 atoms, spin-polarised): from 14 s (5×5×5 k-mesh, 2 steps) to 50 s (5×5×5 k-mesh, 4 steps) on 4 vCPUs, summing to 1.8 min.", "r²SCAN+U relaxation, 2 runs (spin-polarised, 5 steps): 40 s (24 atoms, 128 k-points) and 71 s (48 atoms, 64 k-points) on 16 vCPUs.", "r²SCAN+U single point with band energies, 3 runs (12 atoms, 256 k-points, spin-polarised): from 33 s (bands at 10 k-points) to 53 s (bands at 40 k-points) on 4 vCPUs (Intel Xeon), summing to 2.2 min.", "Together these used 2.2 vCPU-hours."]}}